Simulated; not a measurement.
{"series": "On surfaces of GaF₃, a metal atom takes 2 OCH₃ in exchange for the surface's halide", "what_changes": "the face or the site", "about": "These values are gathered from the members' own records, and the series may have further members that aren't given here. A pair of members is compared in the methods that have both. The methods disagree on it if two put it in opposite orders, each by more than any stated margin, and it's otherwise too close to tell if one is within that margin. Signs are counted likewise. A percentage is null where the mean size is within the margin. Agreement between methods doesn't show that they're right.", "quantities": [{"quantity": "the energy to take up the last ligand from its acid, in eV", "methods_and_checks": ["A model of a step in thermal atomic layer etching. Materials and reagents are varied systematically, so this pair needn't be a known or workable etch. Each value is the energy of its equation's right side less the left, so a large positive one is a very unfavourable step. What isn't in square brackets is a gas. Each gas is the one written molecule, though some would condense or form dimers, as those of Al and Ga do strongly. Plane-wave PAW DFT, with no zero-point terms. Learned potentials proposed the structures, r²SCAN+rVV10 converged them, and any other method is a single point on those. RPBE has no dispersion term, so can put a state that dispersion binds, as it does a large adsorbed molecule, far too high. This sort missed our check against the temperatures at which chlorosilanes and TiCl₄ begin to etch fluoride powders, which tests only an order. Over 17 cases, the energy of an atom's whole removal from one flat face in r²SCAN+rVV10 put 28 of 38 like pairs (74%) in the measured order, where the mark was 75% and chance gives 50%. Those cases rest on seven slabs, and no other ligand or sort of surface was tested. With two or more ligands on the atom, one search alone can miss a far lower form. "], "members": [{"member": "GaF₃(01-12) at its fivefold site", "note": "[Ga with 1 OCH₃] + CH₃OH → [Ga with 2 OCH₃] + HF. By a learned potential, the surface with 2 OCH₃ on its Ga atom and 2 F fewer is metastable by about 0.3 eV.", "r²SCAN+rVV10": 0.24, "HSE06-D3(BJ)": 0.26, "rev-vdW-DF2": 0.24, "RPBE": 0.73, "ωB97M-V": 0.19}, {"member": "GaF₃(01-12) at its sixfold site", "note": "[Ga with 1 OCH₃] + CH₃OH → [Ga with 2 OCH₃] + HF. By a learned potential, the surface with 1 OCH₃ on its Ga atom and 1 F fewer is metastable by about 0.9 eV.", "r²SCAN+rVV10": -0.03, "HSE06-D3(BJ)": -0.03, "rev-vdW-DF2": -0.06, "RPBE": 0.37, "ωB97M-V": -0.09}, {"member": "GaF₃(01-12) with one added GaF₃ unit", "note": "[Ga with 1 OCH₃] + CH₃OH → [Ga with 2 OCH₃] + HF. By a learned potential, the surface with 1 OCH₃ on its Ga atom and 1 F fewer is metastable by about 0.3 eV.", "r²SCAN+rVV10": -0.18, "HSE06-D3(BJ)": -0.22, "rev-vdW-DF2": -0.22, "RPBE": 0.1, "ωB97M-V": -0.23}], "agreement": {"margin": 0.03, "all methods but RPBE": {"on_each_member's_sign": {"agree": 2, "disagree": 0, "too_close_to_tell": 1}, "on_each_pair's_order": {"agree": 3, "disagree": 0}}, "all methods": {"on_each_member's_sign": {"agree": 1, "disagree": 2}, "on_each_pair's_order": {"agree": 3, "disagree": 0}}, "HSE06-D3(BJ) against r²SCAN+rVV10": {"on_each_member's_sign": {"agree": 2, "disagree": 0, "too_close_to_tell": 1}, "on_each_pair's_order": {"agree": 3, "disagree": 0}, "mean_difference": -0.00667, "mean_absolute_difference_as_percent_of_the_mean_size": 13.3, "mean_absolute_difference_in_changes_between_members_as_percent_of_their_mean_size": 14.3}, "rev-vdW-DF2 against r²SCAN+rVV10": {"on_each_member's_sign": {"agree": 2, "disagree": 0, "too_close_to_tell": 1}, "on_each_pair's_order": {"agree": 3, "disagree": 0}, "mean_difference": -0.0233, "mean_absolute_difference_as_percent_of_the_mean_size": 15.6, "mean_absolute_difference_in_changes_between_members_as_percent_of_their_mean_size": 9.5}, "ωB97M-V against r²SCAN+rVV10": {"on_each_member's_sign": {"agree": 2, "disagree": 0, "too_close_to_tell": 1}, "on_each_pair's_order": {"agree": 3, "disagree": 0}, "mean_difference": -0.0533, "mean_absolute_difference_as_percent_of_the_mean_size": 35.6, "mean_absolute_difference_in_changes_between_members_as_percent_of_their_mean_size": 2.4}, "RPBE against r²SCAN+rVV10": {"on_each_member's_sign": {"agree": 1, "disagree": 1, "too_close_to_tell": 1}, "on_each_pair's_order": {"agree": 3, "disagree": 0}, "mean_difference": 0.39, "mean_absolute_difference_as_percent_of_the_mean_size": 260.0, "mean_absolute_difference_in_changes_between_members_as_percent_of_their_mean_size": 50.0}}}, {"quantity": "the energy for the atom to leave with its ligands, in eV", "methods_and_checks": ["A model of a step in thermal atomic layer etching. Materials and reagents are varied systematically, so this pair needn't be a known or workable etch. Each value is the energy of its equation's right side less the left, so a large positive one is a very unfavourable step. What isn't in square brackets is a gas. Each gas is the one written molecule, though some would condense or form dimers, as those of Al and Ga do strongly. Plane-wave PAW DFT, with no zero-point terms. Learned potentials proposed the structures, r²SCAN+rVV10 converged them, and any other method is a single point on those. RPBE has no dispersion term, so can put a state that dispersion binds, as it does a large adsorbed molecule, far too high. This sort missed our check against the temperatures at which chlorosilanes and TiCl₄ begin to etch fluoride powders, which tests only an order. Over 17 cases, the energy of an atom's whole removal from one flat face in r²SCAN+rVV10 put 28 of 38 like pairs (74%) in the measured order, where the mark was 75% and chance gives 50%. Those cases rest on seven slabs, and no other ligand or sort of surface was tested. With two or more ligands on the atom, one search alone can miss a far lower form. "], "members": [{"member": "GaF₃(01-12) at its fivefold site", "note": "[Ga with 2 OCH₃] → [vacancy] + GaF(OCH₃)₂. By a learned potential, the surface with 2 OCH₃ on its Ga atom and 2 F fewer is metastable by about 0.3 eV. In r²SCAN+rVV10 the vacancy can heal by 1.1 eV.", "r²SCAN+rVV10": 5.21, "HSE06-D3(BJ)": 4.66, "rev-vdW-DF2": 4.18, "RPBE": 2.05, "ωB97M-V": 5.11}, {"member": "GaF₃(01-12) at its sixfold site", "note": "[Ga with 2 OCH₃] → [vacancy] + GaF(OCH₃)₂. In r²SCAN+rVV10 the vacancy can heal by 1.0 eV.", "r²SCAN+rVV10": 5.39, "HSE06-D3(BJ)": 4.83, "rev-vdW-DF2": 4.37, "RPBE": 2.19, "ωB97M-V": 5.22}, {"member": "GaF₃(01-12) with one added GaF₃ unit", "note": "[Ga with 2 OCH₃] → [vacancy] + GaF(OCH₃)₂.", "r²SCAN+rVV10": 4.05, "HSE06-D3(BJ)": 3.58, "rev-vdW-DF2": 3.21, "RPBE": 1.47, "ωB97M-V": 3.95}], "agreement": {"margin": 0.03, "all methods but RPBE": {"on_each_member's_sign": {"agree": 3, "disagree": 0}, "on_each_pair's_order": {"agree": 3, "disagree": 0}}, "all methods": {"on_each_member's_sign": {"agree": 3, "disagree": 0}, "on_each_pair's_order": {"agree": 3, "disagree": 0}}, "HSE06-D3(BJ) against r²SCAN+rVV10": {"on_each_member's_sign": {"agree": 3, "disagree": 0}, "on_each_pair's_order": {"agree": 3, "disagree": 0}, "mean_difference": -0.527, "mean_absolute_difference_as_percent_of_the_mean_size": 10.8, "mean_absolute_difference_in_changes_between_members_as_percent_of_their_mean_size": 6.7}, "rev-vdW-DF2 against r²SCAN+rVV10": {"on_each_member's_sign": {"agree": 3, "disagree": 0}, "on_each_pair's_order": {"agree": 3, "disagree": 0}, "mean_difference": -0.963, "mean_absolute_difference_as_percent_of_the_mean_size": 19.7, "mean_absolute_difference_in_changes_between_members_as_percent_of_their_mean_size": 14.2}, "ωB97M-V against r²SCAN+rVV10": {"on_each_member's_sign": {"agree": 3, "disagree": 0}, "on_each_pair's_order": {"agree": 3, "disagree": 0}, "mean_difference": -0.123, "mean_absolute_difference_as_percent_of_the_mean_size": 2.5, "mean_absolute_difference_in_changes_between_members_as_percent_of_their_mean_size": 5.2}, "RPBE against r²SCAN+rVV10": {"on_each_member's_sign": {"agree": 3, "disagree": 0}, "on_each_pair's_order": {"agree": 3, "disagree": 0}, "mean_difference": -2.98, "mean_absolute_difference_as_percent_of_the_mean_size": 61.0, "mean_absolute_difference_in_changes_between_members_as_percent_of_their_mean_size": 46.3}}}, {"quantity": "the energy of the whole removal from this site, in eV", "methods_and_checks": ["A model of a step in thermal atomic layer etching. Materials and reagents are varied systematically, so this pair needn't be a known or workable etch. Each value is the energy of its equation's right side less the left, so a large positive one is a very unfavourable step. What isn't in square brackets is a gas. Each gas is the one written molecule, though some would condense or form dimers, as those of Al and Ga do strongly. Plane-wave PAW DFT, with no zero-point terms. Learned potentials proposed the structures, r²SCAN+rVV10 converged them, and any other method is a single point on those. RPBE has no dispersion term, so can put a state that dispersion binds, as it does a large adsorbed molecule, far too high. This sort missed our check against the temperatures at which chlorosilanes and TiCl₄ begin to etch fluoride powders, which tests only an order. Over 17 cases, the energy of an atom's whole removal from one flat face in r²SCAN+rVV10 put 28 of 38 like pairs (74%) in the measured order, where the mark was 75% and chance gives 50%. Those cases rest on seven slabs, and no other ligand or sort of surface was tested. With two or more ligands on the atom, one search alone can miss a far lower form. "], "members": [{"member": "GaF₃(01-12) at its fivefold site", "note": "[surface] + 2 CH₃OH → [vacancy] + GaF(OCH₃)₂ + 2 HF. In r²SCAN+rVV10 the vacancy can heal by 1.1 eV.", "r²SCAN+rVV10": 5.23, "HSE06-D3(BJ)": 4.69, "rev-vdW-DF2": 4.15, "RPBE": 2.85, "ωB97M-V": 5.02}, {"member": "GaF₃(01-12) at its sixfold site", "note": "[surface] + 2 CH₃OH → [vacancy] + GaF(OCH₃)₂ + 2 HF. In r²SCAN+rVV10 the vacancy can heal by 1.0 eV.", "r²SCAN+rVV10": 5.14, "HSE06-D3(BJ)": 4.56, "rev-vdW-DF2": 4.04, "RPBE": 2.63, "ωB97M-V": 4.86}, {"member": "GaF₃(01-12) with one added GaF₃ unit", "note": "[surface] + 2 CH₃OH → [vacancy] + GaF(OCH₃)₂ + 2 HF.", "r²SCAN+rVV10": 3.47, "HSE06-D3(BJ)": 2.94, "rev-vdW-DF2": 2.57, "RPBE": 1.52, "ωB97M-V": 3.27}], "agreement": {"margin": 0.03, "all methods but RPBE": {"on_each_member's_sign": {"agree": 3, "disagree": 0}, "on_each_pair's_order": {"agree": 3, "disagree": 0}}, "all methods": {"on_each_member's_sign": {"agree": 3, "disagree": 0}, "on_each_pair's_order": {"agree": 3, "disagree": 0}}, "HSE06-D3(BJ) against r²SCAN+rVV10": {"on_each_member's_sign": {"agree": 3, "disagree": 0}, "on_each_pair's_order": {"agree": 3, "disagree": 0}, "mean_difference": -0.55, "mean_absolute_difference_as_percent_of_the_mean_size": 11.9, "mean_absolute_difference_in_changes_between_members_as_percent_of_their_mean_size": 2.8}, "rev-vdW-DF2 against r²SCAN+rVV10": {"on_each_member's_sign": {"agree": 3, "disagree": 0}, "on_each_pair's_order": {"agree": 3, "disagree": 0}, "mean_difference": -1.03, "mean_absolute_difference_as_percent_of_the_mean_size": 22.3, "mean_absolute_difference_in_changes_between_members_as_percent_of_their_mean_size": 11.4}, "ωB97M-V against r²SCAN+rVV10": {"on_each_member's_sign": {"agree": 3, "disagree": 0}, "on_each_pair's_order": {"agree": 3, "disagree": 0}, "mean_difference": -0.23, "mean_absolute_difference_as_percent_of_the_mean_size": 5.0, "mean_absolute_difference_in_changes_between_members_as_percent_of_their_mean_size": 4.5}, "RPBE against r²SCAN+rVV10": {"on_each_member's_sign": {"agree": 3, "disagree": 0}, "on_each_pair's_order": {"agree": 3, "disagree": 0}, "mean_difference": -2.28, "mean_absolute_difference_as_percent_of_the_mean_size": 49.4, "mean_absolute_difference_in_changes_between_members_as_percent_of_their_mean_size": 31.8}}}, {"quantity": "the energy to take up the last ligand from another reagent, in eV", "methods_and_checks": ["A model of a step in thermal atomic layer etching. Materials and reagents are varied systematically, so this pair needn't be a known or workable etch. Each value is the energy of its equation's right side less the left, so a large positive one is a very unfavourable step. What isn't in square brackets is a gas. Each gas is the one written molecule, though some would condense or form dimers, as those of Al and Ga do strongly. Plane-wave PAW DFT, with no zero-point terms. Learned potentials proposed the structures, r²SCAN+rVV10 converged them, and any other method is a single point on those. RPBE has no dispersion term, so can put a state that dispersion binds, as it does a large adsorbed molecule, far too high. This sort missed our check against the temperatures at which chlorosilanes and TiCl₄ begin to etch fluoride powders, which tests only an order. Over 17 cases, the energy of an atom's whole removal from one flat face in r²SCAN+rVV10 put 28 of 38 like pairs (74%) in the measured order, where the mark was 75% and chance gives 50%. Those cases rest on seven slabs, and no other ligand or sort of surface was tested. With two or more ligands on the atom, one search alone can miss a far lower form. "], "members": [{"member": "GaF₃(01-12) at its fivefold site", "note": "[Ga with 1 OCH₃] + Si(CH₃)₃(OCH₃) → [Ga with 2 OCH₃] + SiF(CH₃)₃. By a learned potential, the surface with 2 OCH₃ on its Ga atom and 2 F fewer is metastable by about 0.3 eV.", "r²SCAN+rVV10": -0.31, "HSE06-D3(BJ)": -0.25, "rev-vdW-DF2": -0.26, "RPBE": 0.12, "ωB97M-V": -0.33}, {"member": "GaF₃(01-12) at its sixfold site", "note": "[Ga with 1 OCH₃] + Si(CH₃)₃(OCH₃) → [Ga with 2 OCH₃] + SiF(CH₃)₃. By a learned potential, the surface with 1 OCH₃ on its Ga atom and 1 F fewer is metastable by about 0.9 eV.", "r²SCAN+rVV10": -0.58, "HSE06-D3(BJ)": -0.54, "rev-vdW-DF2": -0.56, "RPBE": -0.25, "ωB97M-V": -0.6}, {"member": "GaF₃(01-12) with one added GaF₃ unit", "note": "[Ga with 1 OCH₃] + Si(CH₃)₃(OCH₃) → [Ga with 2 OCH₃] + SiF(CH₃)₃. By a learned potential, the surface with 1 OCH₃ on its Ga atom and 1 F fewer is metastable by about 0.3 eV.", "r²SCAN+rVV10": -0.73, "HSE06-D3(BJ)": -0.73, "rev-vdW-DF2": -0.73, "RPBE": -0.51, "ωB97M-V": -0.75}], "agreement": {"margin": 0.03, "all methods but RPBE": {"on_each_member's_sign": {"agree": 3, "disagree": 0}, "on_each_pair's_order": {"agree": 3, "disagree": 0}}, "all methods": {"on_each_member's_sign": {"agree": 2, "disagree": 1}, "on_each_pair's_order": {"agree": 3, "disagree": 0}}, "HSE06-D3(BJ) against r²SCAN+rVV10": {"on_each_member's_sign": {"agree": 3, "disagree": 0}, "on_each_pair's_order": {"agree": 3, "disagree": 0}, "mean_difference": 0.0333, "mean_absolute_difference_as_percent_of_the_mean_size": 6.2, "mean_absolute_difference_in_changes_between_members_as_percent_of_their_mean_size": 14.3}, "rev-vdW-DF2 against r²SCAN+rVV10": {"on_each_member's_sign": {"agree": 3, "disagree": 0}, "on_each_pair's_order": {"agree": 3, "disagree": 0}, "mean_difference": 0.0233, "mean_absolute_difference_as_percent_of_the_mean_size": 4.3, "mean_absolute_difference_in_changes_between_members_as_percent_of_their_mean_size": 11.9}, "ωB97M-V against r²SCAN+rVV10": {"on_each_member's_sign": {"agree": 3, "disagree": 0}, "on_each_pair's_order": {"agree": 3, "disagree": 0}, "mean_difference": -0.02, "mean_absolute_difference_as_percent_of_the_mean_size": 3.7, "mean_absolute_difference_in_changes_between_members_as_percent_of_their_mean_size": 0.0}, "RPBE against r²SCAN+rVV10": {"on_each_member's_sign": {"agree": 2, "disagree": 1}, "on_each_pair's_order": {"agree": 3, "disagree": 0}, "mean_difference": 0.327, "mean_absolute_difference_as_percent_of_the_mean_size": 60.5, "mean_absolute_difference_in_changes_between_members_as_percent_of_their_mean_size": 50.0}}}, {"quantity": "the energy of the whole removal from this site by that reagent, in eV", "methods_and_checks": ["A model of a step in thermal atomic layer etching. Materials and reagents are varied systematically, so this pair needn't be a known or workable etch. Each value is the energy of its equation's right side less the left, so a large positive one is a very unfavourable step. What isn't in square brackets is a gas. Each gas is the one written molecule, though some would condense or form dimers, as those of Al and Ga do strongly. Plane-wave PAW DFT, with no zero-point terms. Learned potentials proposed the structures, r²SCAN+rVV10 converged them, and any other method is a single point on those. RPBE has no dispersion term, so can put a state that dispersion binds, as it does a large adsorbed molecule, far too high. This sort missed our check against the temperatures at which chlorosilanes and TiCl₄ begin to etch fluoride powders, which tests only an order. Over 17 cases, the energy of an atom's whole removal from one flat face in r²SCAN+rVV10 put 28 of 38 like pairs (74%) in the measured order, where the mark was 75% and chance gives 50%. Those cases rest on seven slabs, and no other ligand or sort of surface was tested. With two or more ligands on the atom, one search alone can miss a far lower form. "], "members": [{"member": "GaF₃(01-12) at its fivefold site", "note": "[surface] + 2 Si(CH₃)₃(OCH₃) → [vacancy] + GaF(OCH₃)₂ + 2 SiF(CH₃)₃. In r²SCAN+rVV10 the vacancy can heal by 1.1 eV.", "r²SCAN+rVV10": 4.13, "HSE06-D3(BJ)": 3.67, "rev-vdW-DF2": 3.14, "RPBE": 1.62, "ωB97M-V": 3.98}, {"member": "GaF₃(01-12) at its sixfold site", "note": "[surface] + 2 Si(CH₃)₃(OCH₃) → [vacancy] + GaF(OCH₃)₂ + 2 SiF(CH₃)₃. In r²SCAN+rVV10 the vacancy can heal by 1.0 eV.", "r²SCAN+rVV10": 4.04, "HSE06-D3(BJ)": 3.55, "rev-vdW-DF2": 3.03, "RPBE": 1.4, "ωB97M-V": 3.82}, {"member": "GaF₃(01-12) with one added GaF₃ unit", "note": "[surface] + 2 Si(CH₃)₃(OCH₃) → [vacancy] + GaF(OCH₃)₂ + 2 SiF(CH₃)₃.", "r²SCAN+rVV10": 2.38, "HSE06-D3(BJ)": 1.93, "rev-vdW-DF2": 1.57, "RPBE": 0.29, "ωB97M-V": 2.24}], "agreement": {"margin": 0.03, "all methods but RPBE": {"on_each_member's_sign": {"agree": 3, "disagree": 0}, "on_each_pair's_order": {"agree": 3, "disagree": 0}}, "all methods": {"on_each_member's_sign": {"agree": 3, "disagree": 0}, "on_each_pair's_order": {"agree": 3, "disagree": 0}}, "HSE06-D3(BJ) against r²SCAN+rVV10": {"on_each_member's_sign": {"agree": 3, "disagree": 0}, "on_each_pair's_order": {"agree": 3, "disagree": 0}, "mean_difference": -0.467, "mean_absolute_difference_as_percent_of_the_mean_size": 13.3, "mean_absolute_difference_in_changes_between_members_as_percent_of_their_mean_size": 2.3}, "rev-vdW-DF2 against r²SCAN+rVV10": {"on_each_member's_sign": {"agree": 3, "disagree": 0}, "on_each_pair's_order": {"agree": 3, "disagree": 0}, "mean_difference": -0.937, "mean_absolute_difference_as_percent_of_the_mean_size": 26.6, "mean_absolute_difference_in_changes_between_members_as_percent_of_their_mean_size": 11.4}, "ωB97M-V against r²SCAN+rVV10": {"on_each_member's_sign": {"agree": 3, "disagree": 0}, "on_each_pair's_order": {"agree": 3, "disagree": 0}, "mean_difference": -0.17, "mean_absolute_difference_as_percent_of_the_mean_size": 4.8, "mean_absolute_difference_in_changes_between_members_as_percent_of_their_mean_size": 4.6}, "RPBE against r²SCAN+rVV10": {"on_each_member's_sign": {"agree": 3, "disagree": 0}, "on_each_pair's_order": {"agree": 3, "disagree": 0}, "mean_difference": -2.41, "mean_absolute_difference_as_percent_of_the_mean_size": 68.6, "mean_absolute_difference_in_changes_between_members_as_percent_of_their_mean_size": 31.4}}}]}